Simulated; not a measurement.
{"formula": "Ti4InSbN2", "space_group": "P-6m2", "property": "plasma frequency and Fermi velocity", "method": {"name": "r²SCAN", "program": "The DFT code and BoltzTraP2 26.3.1", "known_error": "In our tests on 28 metals, its plasma frequencies missed the measured ones by 13% in the median and were mostly too high, most of all in the magnets Fe and FeSn, at 1.7 and 2.6 times the measured."}, "notes": ["BoltzTraP2 interpolated the bands from 340 irreducible k-points. The sums over the Fermi surface are at 300 K, without spin–orbit coupling. The plasma frequency is Drude's, unscreened. All electrons are taken to have one mean free path λ, which isn't calculated. Correlations that make electrons heavier are left out."], "structure": {"cell": {"a": 3.181, "c": 13.25}, "sites": [["Ti", "2g", 0, 0, 0.3361], ["Ti", "2h", "1/3", "2/3", 0.1795], ["In", "1a", 0, 0, 0], ["Sb", "1d", "1/3", "2/3", 0.5], ["N", "2i", "2/3", "1/3", 0.2563]], "relaxed_in": "r²SCAN", "starting_structure": "a calculated one from the Open Quantum Materials Database"}, "values": {"plasma_frequency_eV": 3.51, "rms_fermi_velocity_1e5_m_per_s": 2.88, "resistivity_times_mean_free_path_1e-16_ohm_m2": 13.0, "lowest_plasma_frequency_eV": 2.28, "highest_plasma_frequency_eV": 3.99, "resistivity_times_mean_free_path_along_best_axis_1e-16_ohm_m2": 9.92, "resistivity_times_mean_free_path_along_worst_axis_1e-16_ohm_m2": 35.1}, "ground_state": {"method": "r²SCAN", "program": "dft", "energy_above_hull_meV_per_atom": 85, "magnetic_order": "none"}, "notes_on_the_results": {"notes": ["The plasma frequency is 3.99 eV in the ab plane and 2.28 along c, with a root mean square of 3.51. On their own k-mesh, these sums have 0.82 states per eV and atom at the Fermi level.", "The resistivity times λ is 9.92 × 10⁻¹⁶ Ω m² in the ab plane and 35.1 along c, with a harmonic mean of 13.0."]}, "run_times": {"this_property": ["r²SCAN single point with band energies, 2 runs (8 atoms, 432 k-points): 27 s (bands at 81 k-points) and 35 s (bands at 144 k-points) on 4 vCPUs (Intel Xeon).", "r²SCAN single point with band energies, 3 runs (8 atoms, 432 k-points): from 7 s (bands at 340 k-points) to 15 s (bands at 320 k-points) on 16 vCPUs, summing to 36 s.", "BoltzTraP2, band interpolation and Boltzmann transport, 3 runs (8 atoms, 8 bands): from 3 s (144 irreducible k-points) to 5 s (340 irreducible k-points) on 4 vCPUs (AMD EPYC), summing to 12 s.", "Together these used 15 vCPU-minutes."]}}